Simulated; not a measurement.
{"formula": "YNiGe3", "space_group": "Cmmm", "property": "sound speeds, the Debye temperature, and rough estimates of the thermal conductivity", "method": {"name": "Christoffel's equation for sound, starting from the crystal as relaxed in revPBE+D3", "program": "dft", "run_in": "revPBE+D3", "by_quantity": ["Debye temperature, longitudinal speed of sound, transverse speed of sound: revPBE+D3, from the elastic constants"], "in_general": "The elastic constants, from strained cells in the ground state's own method, give the speeds and the Debye temperature. Cahill's model gives the conductivity of a glass, and Slack's formula a rough one for the crystal, with no scattering calculated and the anharmonicity guessed from Poisson's ratio. In our test on 51 measured crystals, with r²SCAN's elastic constants, Slack's was typically off by a factor of 2.6, either way. The ground state's own program gives the stresses. Our own scripts fit the elastic constants to them, and apply the published formulas."}, "caution": "Some of these results are doubtful; see the notes after them.", "values": {"longitudinal_sound_speed_of_a_polycrystal_in_km/s": 5.33, "shear_sound_speed_of_a_polycrystal_in_km/s": 3.14, "Debye_mean_of_the_sound_speeds_in_km/s": 3.47, "highest_sound_speed_in_any_direction_in_km/s": 6.13, "lowest_sound_speed_in_any_direction_in_km/s": 2.79, "acoustic_impedance_of_a_polycrystal_in_MRayl": 37.2, "Debye_temperature_from_the_elastic_constants_in_K": 398, "least_lattice_thermal_conductivity_at_300_K_by_Cahill's_model_in_W/(m_K)": 0.86, "lattice_thermal_conductivity_at_300_K_by_Slack's_formula_in_W/(m_K)": null}, "structure": {"cell": {"a": 4.041, "b": 21.463, "c": 4.011}, "sites": [["Y", "4i", 0, 0.169, 0], ["Ni", "4j", 0, 0.3888, 0.5], ["Ge", "4i", 0, 0.4431, 0], ["Ge", "4j", 0, 0.0571, 0.5], ["Ge", "4j", 0, 0.283, 0.5]], "relaxed_in": "revPBE+D3", "starting_structure": "a calculated one from the Materials Project"}, "notes_on_the_results": {"notes": ["Sound, from the elastic constants by the DFT code's revPBE+D3: in a polycrystal 5.33 km/s lengthwise and 3.14 in shear, from a bulk modulus of 107 GPa, a shear modulus of 68.7 GPa and a density of 6.98 g/cm³. Its acoustic impedance is 37.2 MRayl.", "The three waves' speeds in km/s are 5.23, 3.22 and 3.13 along a; 6.13, 3.22 and 2.79 along b; 5.08, 3.13 and 2.79 along c. Over all directions they range from 2.79 to 6.13.", "Debye temperature: 398 K, from a mean speed of 3.47 km/s, which is over the single crystal's directions and weights the slowest waves most.", "Cahill's model gives 0.86 W/(m K) at 300 K for the conductivity that its lattice would have as a glass, which is roughly the least that it could have.", "In revPBE+D3 it is a metal, whose electrons carry and scatter heat, so Slack's estimate is left out.", "A strain moves atoms by up to 0.12 Å, so a constant may depend on the strain's size."]}, "run_times": {"this_calculation": ["revPBE+D3 relaxation in a fixed cell for the elastic constants, 15 runs (10 atoms, 16×16×16 k-mesh): from 84 s (3 steps) to 9.1 min (8 steps) on 16 vCPUs, summing to 66 min.", "revPBE+D3 single point for the elastic constants (10 atoms, 16×16×16 k-mesh): 22 s on 16 vCPUs (AMD EPYC).", "Together these used 18 vCPU-hours."]}}